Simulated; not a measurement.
{"formula": "C13H16AgClN2", "space_group": "P-1", "property": "effective masses", "method": {"name": "r²SCAN+rVV10 without spin–orbit coupling or phonons, as the bare bands' conductivity masses, averaged over each edge's carriers at 300 K", "program": "The DFT code and BoltzTraP2 26.3.1"}, "notes": ["A carrier's mass is the harmonic mean over directions.", "The distance to the next band is the least at one k-point, among the states within 0.1 eV of the edge.", "A density-of-states mass gives the effective density of states at 300 K, and can lie under the conductivity mass where a band isn't parabolic.", "Coordinates of k are in the reciprocal axes of the conventional cell.", "The remaining notes are on the crystal's structure and ground state.", "r²SCAN+rVV10 puts Cu's and Ag's filled d levels too high, so such a compound's gap is typically 0.6 to 1.1 eV too narrow, and can close."], "structure": {"cell": {"a": 7.978, "b": 9.169, "c": 10.015, "alpha": 83.38, "beta": 72.51, "gamma": 67.33}, "sites": [["Ag", "2i", 0.2437, 0.0909, 0.1026], ["C", "2i", 0.0033, 0.2854, 0.1861], ["C", "2i", 0.0099, 0.1301, 0.6479], ["C", "2i", 0.0229, 0.2691, 0.4298], ["C", "2i", 0.0746, 0.8, 0.4585], ["C", "2i", 0.1188, 0.6296, 0.0226], ["C", "2i", 0.2302, 0.5298, 0.6618], ["C", "2i", 0.1885, 0.1236, 0.643], ["C", "2i", 0.1992, 0.2723, 0.4242], ["C", "2i", 0.2701, 0.5022, 0.7868], ["C", "2i", 0.2653, 0.8003, 0.45], ["C", "2i", 0.2808, 0.0408, 0.7549], ["C", "2i", 0.2806, 0.195, 0.5303], ["C", "2i", 0.2941, 0.362, 0.313], ["N", "2i", 0.0626, 0.6592, 0.6802], ["N", "2i", 0.1257, 0.616, 0.8775], ["H", "2i", -0.0283, 0.6846, 0.0831], ["H", "2i", 0.0653, 0.9237, 0.2649], ["H", "2i", 0.1804, 0.5114, 0.0629], ["H", "2i", 0.1828, 0.0069, 0.8428], ["H", "2i", 0.2884, 0.8997, 0.3868], ["H", "2i", 0.1972, 0.4841, 0.3068], ["H", "2i", 0.3022, 0.4693, 0.5631], ["H", "2i", 0.1987, 0.7004, 1.0301], ["H", "2i", 0.2795, 0.8085, 0.5536], ["H", "2i", 0.4024, 0.933, 0.715], ["H", "2i", 0.3778, 0.6921, 0.4], ["H", "2i", 0.3423, 0.3095, 0.209], ["H", "2i", 0.3833, 0.411, 0.8206], ["H", "2i", 0.3359, 0.1141, 0.7947], ["H", "2i", 0.4189, 0.1929, 0.5265], ["H", "2i", 0.4182, 0.3649, 0.336], ["Cl", "2i", 0.4489, 0.8195, 0.0475]], "relaxed_in": "r²SCAN+rVV10", "starting_structure": "a measured one from the Crystallography Open Database"}, "values": {"electron_mass_mₑ": 8.6, "electron_masses_by_direction_mₑ": {"at 17° from [1−10]": 4.5, "at 12° from [11−1]": 14, "at 20° from c": 17}, "electron_density_of_states_mass_mₑ": 12, "effective_density_of_conduction_states_at_300_K_per_cm3": 1e+21, "conduction_bottom_at": "zone-boundary point k = (0, 0, 0.5)", "distance_to_the_next_conduction_band_eV": 0.0, "hole_mass_mₑ": 16, "hole_masses_by_direction_mₑ": {"at 13° from the normal to the bc plane": 9.1, "at 13° from b": 18, "at 10° from the normal to the ab plane": 38}, "hole_density_of_states_mass_mₑ": 7.8, "effective_density_of_valence_states_at_300_K_per_cm3": 5.5e+20, "valence_top_at": "zone-boundary point k = (0.5, 0, 0.5)", "distance_to_the_next_valence_band_eV": 0.32}, "ground_state": {"method": "r²SCAN+rVV10", "program": "dft", "energy_above_hull_meV_per_atom": 175, "magnetic_order": "none"}, "notes_on_the_results": {"on_the_method": {"known_error": "We have no test on crystals of molecules or on bands as narrow as its electrons' and holes', whose masses depend strongly on the functional, and whose real carriers often hop as small polarons."}}, "run_times": {"this_property": ["r²SCAN+rVV10 single point with band energies, 6 runs (66 atoms, 18 k-points): from 9 s (bands at 1 k-point) to 1.8 min (bands at 320 k-points) on 16 vCPUs, summing to 4.6 min.", "BoltzTraP2, band interpolation and Boltzmann transport (66 atoms, 6 bands, 532 irreducible k-points): 6 s on 4 vCPUs (AMD EPYC).", "Together these used 75 vCPU-minutes."]}}